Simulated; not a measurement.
{"material": "ZrO2 with N on 3.12% of the anion sites and Cl on 3.12% of the anion sites, stress-free", "series": ["Fluorite oxides with 2 N on anion sites and 2 Cl on anion sites, in a cell of 32 formula units, stress-free: the host changes", "ZrO2 with 2 N on anion sites and 2 X on anion sites, in a cell of 32 formula units, stress-free: the element X changes", "ZrO2 with n N on anion sites and n Cl on anion sites, in a cell of 32 formula units, stress-free: the number n changes"], "method": "Plane-wave PAW DFT in our DFT code, with static nuclei, in a neutral periodic cell of 32 formula units, Zr32O60N2Cl2. Structures were searched with the learned potential PET-MAD, which also proposed the steps, and relaxed on r²SCAN+rVV10's forces at the k-point (¼, ¼, ¼). Values in r²SCAN, PBEsol and LDA are each relaxed again in that functional, on its own lattice, and HSE06's are single points on the r²SCAN+rVV10 structures. Energies, gaps and charges are taken on four k-points that include Γ, after a search for lower electronic states, which also tries spin in the main method, and in the others if the gap is narrow. A gap is between the last filled and the first empty level there, a defect's included. The smooth cutoff is centred at 570 eV, or 510 eV in HSE06. The cell's edges are free and its angles held, but for the monoclinic phase's own. The polar phase's long axis is a, its polar and spacer layers alternate along b, and its polar axis is c. Space groups are those of the pure oxides. Each phase was tested for a plateau by relaxing its atoms further, towards 0.001 eV/Å, and then its cell if they moved, and any fall of over 0.5 meV per formula unit was kept. Coordinations are Hoppe's effective ones, with their weighted bond lengths. PET-MAD tried each compensating vacancy or guest anion on each site in turn, separately in each stress-free phase. The search for the tetragonal phase leans against forms in which Hf and Zr lose their eighth bond, and of two searches for a sevenfold phase, one that keeps it whole is preferred to one that half collapses. Two cells' levels are lined up by the mean electrostatic potential at their O atoms. There is no vibrational, surface or interface energy.", "known_errors": ["The checks against measurements give mean differences, for r²SCAN+rVV10 unless another method is named. Our marks were set beforehand. A value's is in brackets, and changes between compositions or stresses have to be within 50% of their size, with 80% going the right way.", "The polar phase's lattice constants, against measured ones of HfO2 with Ce, Y or Zr and of ZrO2: 0.6% off on 16 values (mark 1%). This met our marks.", "The HSE06 gap, against a film of Hf0.5Zr0.5O2: 6% too high on 1 value (mark 10%). This met our marks.", "The tetragonal phase's energy over the monoclinic's at 0 K, against the heats of that change in hot HfO2 and ZrO2: 28% too high on 2 values (mark 30%); the change is 98% off. This missed our marks.", "Whether the dopants with which one lab found a high remanent polarisation (Y, La, Sr, Ba, Nd, Sm and Er) favour polar over monoclinic HfO2, at 6.25%, more than those with a low one (Al, Ga, In, Mg, Co and Ni): 42 of 42 pairs go the right way. This met our marks. The order within either group wasn't tested.", "Which way HfO2's phases move with more Y, Sr, Ba, Mg or Ce, against experiment: 5 of 6 go the right way. This met our marks. The wrong one is Mg's.", "Other dopants weren't checked, nor the effects of vacancies or strain.", "VASP's r²SCAN+rVV10 differs by 6% on 23 energies (of 36 meV per formula unit on average).", "In undoped crystals, on 33 energies (of 47 meV per formula unit on average), the differences from the RPA are 6% for r²SCAN+rVV10, 33% for r²SCAN, 13% for PBEsol, 35% for LDA and 50% for HSE06.", "A doped cell's stress-free phases are searched twice, the second time harder. So a lower form may remain.", "Another quasi-random arrangement of the dopants changed 84 energies between phases by 24% on average, and 28 meV per formula unit at most."], "doubts": ["Some of these results are doubtful; see the notes after them."], "energy_over_the_polar_phase_meV_per_formula_unit": {"monoclinic (P2₁/c)": {"r²SCAN+rVV10": -45.0, "r²SCAN": -59.8, "PBEsol": -59.7, "LDA": -47.3, "HSE06": -70.2, "methods_agree_on_the_sign": "yes"}, "antipolar orthorhombic (Pbca)": {"r²SCAN+rVV10": -13.6, "r²SCAN": -10.3, "PBEsol": -11.5, "LDA": -13.2, "HSE06": -8.4, "methods_agree_on_the_sign": "yes"}, "tetragonal (P4₂/nmc)": {"r²SCAN+rVV10": 29.0, "r²SCAN": 25.8, "PBEsol": 26.2, "LDA": 22.2, "HSE06": 25.2, "methods_agree_on_the_sign": "yes"}, "non-polar orthorhombic (Pbcn)": {"r²SCAN+rVV10": 64.7, "r²SCAN": 28.3, "PBEsol": 65.8, "HSE06": 2.3, "methods_agree_on_the_sign": "yes among these, but there is no value in LDA"}}, "lowest_of_these": {"r²SCAN+rVV10": "monoclinic", "r²SCAN": "monoclinic", "PBEsol": "monoclinic", "LDA": "monoclinic", "HSE06": "monoclinic"}, "changes": {"from": "ZrO2, stress-free", "the monoclinic (P2₁/c) phase's energy over the polar phase's, in meV per formula unit": {"r²SCAN+rVV10": -10.8, "r²SCAN": -9.4, "PBEsol": -7.0, "LDA": -7.8, "HSE06": -7.5, "methods_agree_on_the_sign": "yes"}, "the antipolar orthorhombic (Pbca) phase's energy over the polar phase's, in meV per formula unit": {"r²SCAN+rVV10": 0.2, "r²SCAN": -0.3, "PBEsol": -0.3, "LDA": 0.0, "HSE06": -1.0, "methods_agree_on_the_sign": "too close to tell"}, "the tetragonal (P4₂/nmc) phase's energy over the polar phase's, in meV per formula unit": {"r²SCAN+rVV10": 2.2, "r²SCAN": -4.6, "PBEsol": 0.2, "LDA": 12.1, "HSE06": -6.5, "methods_agree_on_the_sign": "no"}, "the polar phase's gap, in eV": {"r²SCAN+rVV10": -0.48, "r²SCAN": -0.46, "PBEsol": -0.43, "LDA": -0.48, "HSE06": -0.62, "methods_agree_on_the_sign": "yes"}, "the polar phase's last filled and first empty levels, in eV": {"HSE06": [0.43, -0.19]}}, "phases": {"polar orthorhombic (Pca2₁)": {"search": "PET-MAD relaxed 283 starts, of which 248 kept this phase, and r²SCAN+rVV10 refined 18.", "r²SCAN+rVV10": {"a_b_c_A": [5.303, 5.097, 5.113], "volume_per_cation_site_A3": 34.56, "by_element": {"Zr": {"coordination": 6.6, "bond_A": 2.154, "bader_charge_e": 2.67}, "O": {"coordination": 3.4, "bond_A": 2.152, "bader_charge_e": -1.34}, "N": {"coordination": 3.8, "bond_A": 2.119, "bader_charge_e": -1.66}, "Cl": {"coordination": 3.1, "bond_A": 2.506, "bader_charge_e": -0.7}}, "mean_anion_shifts_from_fluorite_A": {"tetragonal_along_a": 0.365, "polar_along_c": 0.302, "antipolar_along_c": 0.302}, "rms_shift_from_the_pure_phase_A": 0.13}, "r²SCAN": {"a_b_c_A": [5.32, 5.108, 5.129]}, "PBEsol": {"a_b_c_A": [5.287, 5.085, 5.099]}, "LDA": {"a_b_c_A": [5.244, 5.051, 5.058]}, "gap_eV": {"r²SCAN+rVV10": 3.92, "r²SCAN": 3.94, "PBEsol": 3.44, "LDA": 3.42, "HSE06": 4.9}, "lowest_sites_found": [{"what": "N", "bonded_sites": ["Zr", "Zr", "Zr", "Zr"]}, {"what": "Cl", "bonded_sites": ["Zr", "Zr", "Zr"]}, {"what": "N", "bonded_sites": ["Zr", "Zr", "Zr", "Zr"]}, {"what": "Cl", "bonded_sites": ["Zr", "Zr", "Zr"]}]}, "monoclinic (P2₁/c)": {"search": "PET-MAD relaxed 251 starts, of which 251 kept this phase, and r²SCAN+rVV10 refined 18.", "r²SCAN+rVV10": {"a_b_c_A": [5.287, 5.165, 5.276], "angles_deg": [90.0, 90.0, 98.9], "volume_per_cation_site_A3": 35.58, "by_element": {"Zr": {"coordination": 6.6, "bond_A": 2.148, "bader_charge_e": 2.66}, "O": {"coordination": 3.4, "bond_A": 2.149, "bader_charge_e": -1.34}, "N": {"coordination": 3.8, "bond_A": 2.104, "bader_charge_e": -1.67}, "Cl": {"coordination": 3.0, "bond_A": 2.529, "bader_charge_e": -0.7}}}, "r²SCAN": {"a_b_c_A": [5.327, 5.191, 5.274], "angles_deg": [90.0, 90.0, 99.2]}, "PBEsol": {"a_b_c_A": [5.291, 5.163, 5.256], "angles_deg": [90.0, 90.0, 99.4]}, "LDA": {"a_b_c_A": [5.234, 5.119, 5.225], "angles_deg": [90.0, 90.0, 99.2]}, "gap_eV": {"r²SCAN+rVV10": 3.92, "r²SCAN": 3.96, "PBEsol": 3.43, "LDA": 3.39, "HSE06": 4.9}, "last_filled_and_first_empty_levels'_shifts_from_the_polar_phase_eV": {"HSE06": [-0.18, -0.17]}, "lowest_sites_found": [{"what": "N", "bonded_sites": ["Zr", "Zr", "Zr", "Zr"]}, {"what": "Cl", "bonded_sites": ["Zr", "Zr", "Zr"]}, {"what": "Cl", "bonded_sites": ["Zr", "Zr", "Zr"]}, {"what": "N", "bonded_sites": ["Zr", "Zr", "Zr", "Zr"]}]}, "antipolar orthorhombic (Pbca)": {"search": "PET-MAD relaxed 251 starts, of which 251 kept this phase, and r²SCAN+rVV10 refined 18.", "r²SCAN+rVV10": {"a_b_c_A": [5.291, 5.071, 5.119], "volume_per_cation_site_A3": 34.33, "by_element": {"Zr": {"coordination": 6.7, "bond_A": 2.156, "bader_charge_e": 2.67}, "O": {"coordination": 3.4, "bond_A": 2.154, "bader_charge_e": -1.34}, "N": {"coordination": 3.9, "bond_A": 2.119, "bader_charge_e": -1.65}, "Cl": {"coordination": 3.1, "bond_A": 2.509, "bader_charge_e": -0.7}}}, "r²SCAN": {"a_b_c_A": [5.3, 5.084, 5.133]}, "PBEsol": {"a_b_c_A": [5.277, 5.059, 5.105]}, "LDA": {"a_b_c_A": [5.239, 5.023, 5.064]}, "gap_eV": {"r²SCAN+rVV10": 3.83, "r²SCAN": 3.84, "PBEsol": 3.36, "LDA": 3.34, "HSE06": 4.8}, "last_filled_and_first_empty_levels'_shifts_from_the_polar_phase_eV": {"HSE06": [0.02, -0.08]}, "lowest_sites_found": [{"what": "N", "bonded_sites": ["Zr", "Zr", "Zr", "Zr"]}, {"what": "Cl", "bonded_sites": ["Zr", "Zr", "Zr"]}, {"what": "N", "bonded_sites": ["Zr", "Zr", "Zr", "Zr"]}, {"what": "Cl", "bonded_sites": ["Zr", "Zr", "Zr"]}]}, "tetragonal (P4₂/nmc)": {"search": "PET-MAD relaxed 339 starts, of which 253 kept this phase, and r²SCAN+rVV10 refined 18.", "r²SCAN+rVV10": {"a_b_c_A": [5.275, 5.127, 5.14], "volume_per_cation_site_A3": 34.76, "by_element": {"Zr": {"coordination": 6.2, "bond_A": 2.143, "bader_charge_e": 2.67}, "O": {"coordination": 3.2, "bond_A": 2.144, "bader_charge_e": -1.34}, "Cl": {"coordination": 3.8, "bond_A": 2.642, "bader_charge_e": -0.69}, "N": {"coordination": 3.8, "bond_A": 2.12, "bader_charge_e": -1.69}}, "rms_shift_from_the_pure_phase_A": 0.29, "share_of_Hf_and_Zr_with_eight_bonds_of_those_that_vacancies_allow": 0.59}, "r²SCAN": {"a_b_c_A": [5.306, 5.142, 5.151]}, "PBEsol": {"a_b_c_A": [5.254, 5.115, 5.128]}, "LDA": {"a_b_c_A": [5.186, 5.077, 5.091]}, "gap_eV": {"r²SCAN+rVV10": 4.03, "r²SCAN": 4.03, "PBEsol": 3.51, "LDA": 3.49, "HSE06": 5.07}, "last_filled_and_first_empty_levels'_shifts_from_the_polar_phase_eV": {"HSE06": [-0.07, 0.1]}, "lowest_sites_found": [{"what": "Cl", "bonded_sites": ["Zr", "Zr", "Zr", "Zr"]}, {"what": "Cl", "bonded_sites": ["Zr", "Zr", "Zr", "Zr"]}, {"what": "N", "bonded_sites": ["Zr", "Zr", "Zr", "Zr"]}, {"what": "N", "bonded_sites": ["Zr", "Zr", "Zr", "Zr"]}]}, "non-polar orthorhombic (Pbcn)": {"search": "PET-MAD relaxed 379 starts, of which 259 kept this phase, and r²SCAN+rVV10 refined 18.", "r²SCAN+rVV10": {"a_b_c_A": [5.663, 5.052, 5.226], "volume_per_cation_site_A3": 37.38, "by_element": {"Zr": {"coordination": 5.6, "bond_A": 2.099, "bader_charge_e": 2.68}, "O": {"coordination": 2.8, "bond_A": 2.097, "bader_charge_e": -1.35}, "N": {"coordination": 3.9, "bond_A": 2.154, "bader_charge_e": -1.74}, "Cl": {"coordination": 3.4, "bond_A": 2.64, "bader_charge_e": -0.71}}}, "r²SCAN": {"a_b_c_A": [5.728, 5.039, 5.256]}, "PBEsol": {"a_b_c_A": [5.668, 5.034, 5.218]}, "gap_eV": {"r²SCAN+rVV10": 4.35, "r²SCAN": 4.32, "PBEsol": 3.87, "HSE06": 5.35}, "last_filled_and_first_empty_levels'_shifts_from_the_polar_phase_eV": {"HSE06": [-0.28, 0.18]}, "lowest_sites_found": [{"what": "N", "bonded_sites": ["Zr", "Zr", "Zr"]}, {"what": "Cl", "bonded_sites": ["Zr", "Zr", "Zr"]}, {"what": "Cl", "bonded_sites": ["Zr", "Zr", "Zr"]}, {"what": "N", "bonded_sites": ["Zr", "Zr", "Zr"]}]}}, "r²SCAN+rVV10_structure_of_the_polar_phase": {"cell_A": [[10.607, 0.0, 0.0], [0.0, 10.194, 0.0], [0.0, 0.0, 10.226]], "fractional_positions": {"Zr": "0.0193 0.0060 0.0027; 0.0179 0.0095 0.5004; 0.9868 0.2389 0.2496; 0.9914 0.2456 0.7554; 0.0138 0.5076 0.0032; 0.0078 0.5081 0.5017; 0.9825 0.7422 0.2508; 0.9800 0.7426 0.7530; 0.2376 0.0059 0.2501; 0.2356 0.0024 0.7501; 0.2665 0.2356 0.9970; 0.2648 0.2436 0.5020; 0.2334 0.5055 0.2519; 0.2301 0.5015 0.7535; 0.2643 0.7355 0.0001; 0.2439 0.7293 0.5067; 0.5189 0.0034 0.9976; 0.5325 0.0579 0.4956; 0.4816 0.2440 0.2399; 0.4884 0.2427 0.7518; 0.5143 0.5037 0.9972; 0.5149 0.5094 0.4952; 0.4870 0.7328 0.2318; 0.4647 0.7037 0.7584; 0.7372 0.0099 0.2482; 0.7530 0.0263 0.7543; 0.7644 0.2449 0.0034; 0.7721 0.2487 0.5007; 0.7356 0.5091 0.2512; 0.7325 0.5111 0.7473; 0.7644 0.7434 0.9992; 0.7628 0.7490 0.4999", "O": "0.1362 0.1409 0.1260; 0.1191 0.1426 0.3760; 0.1390 0.1397 0.6261; 0.1184 0.1381 0.8757; 0.0664 0.4075 0.1806; 0.1841 0.4120 0.4331; 0.0647 0.4061 0.6743; 0.1761 0.3986 0.9281; 0.1341 0.6413 0.1295; 0.1084 0.6400 0.3783; 0.1226 0.6398 0.6305; 0.1094 0.6397 0.8783; 0.0684 0.9084 0.1815; 0.1848 0.9058 0.4316; 0.0644 0.9075 0.6792; 0.1829 0.9063 0.9308; 0.3841 0.1016 0.1222; 0.3699 0.1122 0.3707; 0.3856 0.1120 0.6210; 0.3681 0.1005 0.8723; 0.3147 0.3388 0.1790; 0.4356 0.3402 0.4302; 0.3148 0.3353 0.6862; 0.4366 0.3296 0.9395; 0.3828 0.5986 0.1260; 0.3613 0.6113 0.3729; 0.3691 0.5923 0.6179; 0.3176 0.8367 0.1865; 0.3055 0.8259 0.6903; 0.4337 0.8300 0.9452; 0.6330 0.1414 0.1237; 0.6284 0.1657 0.3634; 0.6220 0.1462 0.8786; 0.5678 0.4110 0.1829; 0.6867 0.4182 0.4362; 0.5605 0.4190 0.6855; 0.6832 0.4088 0.9281; 0.6346 0.6408 0.1207; 0.6137 0.6454 0.3683; 0.6275 0.6470 0.6213; 0.6158 0.6426 0.8746; 0.5688 0.9076 0.1817; 0.6854 0.9239 0.4334; 0.6921 0.9153 0.9399; 0.8855 0.1059 0.1273; 0.8706 0.1065 0.3774; 0.8946 0.1148 0.6287; 0.8729 0.1125 0.8814; 0.8167 0.3405 0.1819; 0.9373 0.3435 0.4241; 0.8226 0.3491 0.6798; 0.9316 0.3431 0.9314; 0.8838 0.6070 0.1266; 0.8617 0.6109 0.3764; 0.8783 0.6130 0.6249; 0.8621 0.6085 0.8754; 0.8173 0.8400 0.1827; 0.9332 0.8418 0.4309; 0.8128 0.8486 0.6792; 0.9332 0.8420 0.9303", "N": "0.3610 0.5917 0.8793; 0.6419 0.1555 0.6267", "Cl": "0.4471 0.8384 0.4541; 0.5475 0.9226 0.7117"}}, "notes_on_the_results": {"doubts": ["The cell that is listed as tetragonal is so only on average. It has distorted with the cell's own period, and only 59% of the Hf and Zr that could have eight bonds keep them. An undistorted tetragonal phase would lie higher.", "In LDA, the Pbcn phase relaxed to a structure nearer to the tetragonal phase. It ended 0.35 Å rms from the pure tetragonal phase, with 0 atoms over 0.7 Å from its sites, and 25% of the way to the antipolar phase."]}, "run_times": ["one phase's search with PET-MAD, and its r²SCAN+rVV10 relaxations in our DFT code, 10 runs (96 atoms): 680 to 6,650 s each on 8 vCPUs (AMD EPYC, AMD EPYC 9755, Intel Xeon).", "tighter r²SCAN+rVV10 relaxations of the phases in our DFT code, 5 runs (96 atoms): 55 to 109 s each on 8 vCPUs (AMD EPYC 9755).", "r²SCAN+rVV10 single points in our DFT code, with a search for lower electronic states and Bader charges (96 atoms): 1,555 s on 8 vCPUs (AMD EPYC 9755).", "the phases, bands and saddle relaxed again in r²SCAN, in our DFT code, with steps from PET-MAD (96 atoms): 1,604 s on 8 vCPUs (AMD EPYC 9755).", "tighter r²SCAN relaxations of the phases in our DFT code (96 atoms): 281 s on 8 vCPUs (AMD EPYC 9755).", "r²SCAN single points in our DFT code, with a search for lower electronic states (96 atoms): 657 s on 8 vCPUs (AMD EPYC 9755).", "the phases, bands and saddle relaxed again in PBEsol, in our DFT code, with steps from PET-MAD (96 atoms): 1,456 s on 8 vCPUs (AMD EPYC 9755).", "tighter PBEsol relaxations of the phases in our DFT code (96 atoms): 193 s on 8 vCPUs (AMD EPYC 9755).", "PBEsol single points in our DFT code, with a search for lower electronic states (96 atoms): 208 s on 8 vCPUs (AMD EPYC 9755).", "the phases, bands and saddle relaxed again in LDA, in our DFT code, with steps from PET-MAD (96 atoms): 1,618 s on 8 vCPUs (AMD EPYC 9755).", "tighter LDA relaxations of the phases in our DFT code (96 atoms): 186 s on 8 vCPUs (AMD EPYC 9755).", "LDA single points in our DFT code, with a search for lower electronic states (96 atoms): 145 s on 8 vCPUs (AMD EPYC 9755).", "HSE06 single points in our DFT code, with a search for lower electronic states, 2 runs (96 atoms): 13 to 64 s each on one H100."]}